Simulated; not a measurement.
{"formula": "YCuSi3", "space_group": "P2/m", "property": "orbital make-up of the electronic states", "method": {"name": "r²SCAN, with Löwdin's projections of the states", "program": "our DFT code", "known_error": "In our tests on 61 crystals, our DFT code and VASP agreed within 0.05 eV on a centre and 1 point on a share nine times in ten, but another choice of orbitals often changes a share by 10 to 60% of itself, and typically moves a centre by 0.1 eV, or by 0.3 for an early metal's d and 0.7 for a metal's p."}, "notes": ["Our DFT code projects the states on free atoms' orbitals, made orthogonal by Löwdin's method, and our own script averages over energy, so counts and shares are approximate.", "A shell's centre is the mean energy of the middle 80% of its filled states, over all its element's atoms, and its marks are the means around their 10% and 90% points. Its count includes its share of the bonds, so a formally empty shell has one too.", "Energies are from the Fermi level, and states are counted down to −12 eV, or −17 for Y 4d and Si 3p. A shell may have gaps between its marks, so its centre is a mean and needn't be a level. Weight in a distant band can pull a mark far out, and the centre too.", "Densities of states are of both spins, and are converged to about 5%, except beside narrow peaks and in dips. Those at the Fermi level are averaged over about 0.1 eV, so beside a steep edge they take in its tail.", "The rest of the states lies in shells that aren't named, such as most elements' outer s, or in no orbital, as between the atoms. Most metals' empty p shells aren't projected on, so their neighbours' counts and shares take in part of that weight.", "The d shell of Y is wide enough to take in part of the neighbours' states, so its weight in the filled states and at the Fermi level can be too high."], "structure": {"cell": {"a": 4.086, "b": 3.976, "c": 10.628, "beta": 100.71}, "sites": [["Y", "2m", 0.1651, 0, 0.3387], ["Cu", "2n", 0.3458, 0.5, 0.7776], ["Si", "2m", 0.4802, 0, 0.1082], ["Si", "2n", 0.0896, 0.5, 0.1112], ["Si", "2n", 0.2799, 0.5, 0.5575]], "relaxed_in": "r²SCAN", "starting_structure": "a calculated one from the Alexandria database"}, "values": {"filled_shells": {"Y 4d": {"electrons_per_atom": 2.3, "centre_eV": -3.25, "lower_mark_eV": -8.6, "upper_mark_eV": -0.8}, "Cu 3d": {"electrons_per_atom": 9.7, "centre_eV": -4.76, "lower_mark_eV": -5.8, "upper_mark_eV": -3.4}, "Si 3p": {"electrons_per_atom": 2.9, "centre_eV": -4.24, "lower_mark_eV": -8.7, "upper_mark_eV": -1.5}}, "states_at_the_fermi_level_per_eV_per_atom": 0.16, "mean_states_per_eV_per_atom_in_ranges_from_the_fermi_level": {"−1.5 to 0 eV": 0.23, "−0.3 to 0 eV": 0.15, "0 to 0.3 eV": 0.19, "0 to 1.5 eV": 0.36}, "shares_at_the_fermi_level_percent": {"Si 3p": 46, "Y 4d": 27, "Cu 3d": 6, "the rest": 22}, "states_at_the_fermi_level_per_eV_per_atom_of_its_element": {"Y 4d": 0.21, "Cu 3d": 0.045, "Si 3p": 0.12}}, "ground_state": {"method": "r²SCAN", "program": "our DFT code", "energy_above_hull_meV_per_atom": 79, "magnetic_order": "none"}, "notes_on_the_results": {"notes": ["Within 1.5 eV of the Fermi level the density of states, per eV and atom and averaged over about 0.1 eV, is highest (0.57) at the upper end of that range. Within 1.5 eV of the Fermi level it is lowest (0.14) at −0.10 eV."]}, "run_times": {"this_property": ["Our DFT code, r²SCAN single point with density of states (10 atoms, 324 k-points, 1,904-point k-mesh for the density of states): 27 s on 16 vCPUs (AMD EPYC)."]}}